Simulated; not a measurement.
{"formula": "NaHg2InBr4", "space_group": "P1", "property": "relaxed structure and formation energy", "method": {"name": "r²SCAN+rVV10", "program": "our DFT code"}, "notes": ["The values with spin–orbit coupling rest on a further run, with no atom moved. All the others leave it out. In our tests on six compounds, our DFT code and VASP differed by 0.01 eV per atom on average in the coupling's effect on the formation energy.", "The hull is built from a list of measured and predicted phases of these elements, in the same method. Most of those were relaxed by a learned potential and then loosely by DFT, which in a few left the potential's cell as it was.", "A label such as Hg1 counts that element's sites, in the structure's order.", "The formation energy is relative to bcc Na, solid Hg, fcc In and solid Br₂.", "Our list of phases has no other structure of this formula, so none was compared.", "The gap of a halide in r²SCAN+rVV10 is typically 25 to 35% too narrow, by our tests."], "caution": "Some of these results are doubtful; see the notes after them.", "structure": {"cell": {"a": 6.691, "b": 6.82, "c": 6.938, "alpha": 70.87, "beta": 61.37, "gamma": 80.52}, "sites": [["Na", "1a", 0, 0, 0], ["Hg", "1a", -0.0303, 0.2468, 0.3251], ["Hg", "1a", 0.3628, 0.2435, 0.5182], ["In", "1a", 0.6606, 0.6108, 0.8009], ["Br", "1a", 0.0296, 0.7042, 0.759], ["Br", "1a", 0.3262, 0.7287, 0.1183], ["Br", "1a", 0.6494, 0.7375, 0.4227], ["Br", "1a", 0.6235, 0.2191, 0.9269]], "relaxed_in": "r²SCAN+rVV10", "before_relaxation": {"source": "a calculated one from the Alexandria database", "space_group": "P1", "cell": {"a": 7.144, "b": 7.252, "c": 7.254, "alpha": 69.82, "beta": 61.56, "gamma": 77.89}, "sites": [["Na", "1a", 0, 0, 0], ["Hg", "1a", 0.0281, 0.2792, 0.2676], ["Hg", "1a", 0.3439, 0.2815, 0.5305], ["In", "1a", 0.6895, 0.6569, 0.778], ["Br", "1a", 0.0356, 0.7541, 0.73], ["Br", "1a", 0.3726, 0.7895, 0.0726], ["Br", "1a", 0.6635, 0.7795, 0.4166], ["Br", "1a", 0.6695, 0.2831, 0.902]]}}, "values": {"formation_energy_eV_per_atom": -0.829, "energy_above_hull_meV_per_atom": 125, "cohesive_energy_eV_per_atom": 2.23, "band_gap_eV": 2.52, "gap_is_direct": true, "least_direct_gap_eV": 2.52, "density_g_per_cm3": 5.43, "volume_Å3_per_atom": 32.82, "magnetic_order": "none", "formation_energy_with_spin_orbit_eV_per_atom": -0.806, "band_gap_with_spin_orbit_eV": 2.53, "least_direct_gap_with_spin_orbit_eV": 2.53, "dimensions_of_bonding": 3, "is_polar": true, "nearest_neighbours_Å": {"In–Br": 2.51, "Na–Br": 2.87, "Na–Hg": 3.12}, "neighbours": {"Na": "4 Br (1 at 2.87, 1 at 2.89 and 2 at 2.94 Å) and 2 Hg at 3.12 and 3.15 Å [NaBr₄, all to one side, with angles of 85 to 171°]", "Hg1 and Hg2": "1 Na at 3.12 to 3.15 Å and 1 Hg at 3.47 Å", "In": "4 Br (2 at 2.51, 1 at 2.52 and 1 at 2.54 Å) [InBr₄ tetrahedron, angles 105 to 114°]", "Br1, Br2, Br3 and Br4": "1 In at 2.51 to 2.54 Å and 1 Na at 2.87 to 2.94 Å"}, "lowest_mixture_of_other_formulas": [{"formula": "InBr3", "space_group": "C2/m", "share_of_atoms": 0.5, "formation_energy_eV_per_atom": -1.007, "structure_is_from": "the Materials Project"}, {"formula": "NaBr", "space_group": "Fm-3m", "share_of_atoms": 0.25, "formation_energy_eV_per_atom": -1.8, "structure_is_from": "the Materials Project"}, {"formula": "Hg", "share_of_atoms": 0.25}], "energy_above_that_mixture_meV_per_atom": 125}, "notes_on_the_results": {"notes": ["DFT reaches this structure both by itself and after a learned potential has taken the relaxation's first steps. No distortion of lower symmetry was looked for, except any that an order of spins or orbitals brings, so the crystal may be unstable against one.", "The crystal's relaxation moved far from the starting structure.", "Through its 4 Br, Na shares corners with 4 In. Through its 4 Br, In shares corners with 4 Na. That count leaves out Hg.", "No moments survive from a start with parallel spins.", "The band gap is direct, at Γ."], "on_the_method": {"known_error": "On compounds with a large volume per atom in our tests, it missed measured formation enthalpies by 0.06 eV per atom and volumes by 1.7% on average. Its competing phases and elements may have used any of our builds. Put on one zero, their energies agreed within 0.13 meV per atom in nine of ten, but about one magnetic run in fifty ended in another state."}}, "run_times": {"relaxation_and_ground_state": ["The learned potential PET-MAD, first guess at the structure, which DFT may not use (8 atoms): 15 s on 4 vCPUs (AMD EPYC).", "Our DFT code, r²SCAN+rVV10 single point, 3 runs (8 atoms): from 23 s (3×3×3 k-mesh) to 45 s (36 k-points, spin-polarised) on 4 vCPUs (Intel Xeon), summing to 1.7 min.", "Our DFT code, r²SCAN+rVV10 single point (8 atoms, 180 k-points): 15 s on 16 vCPUs (Intel Xeon).", "Our DFT code, r²SCAN+rVV10 relaxation, 4 runs (8 atoms): from 8 s (3×3×3 k-mesh, 6 steps) to 18 s (36 k-points, 8 steps) on 16 vCPUs (Intel Xeon), summing to 50 s.", "Our DFT code, r²SCAN+rVV10 single point with band energies (8 atoms, 48 k-points, bands at 112 k-points): 18 s on 16 vCPUs (Intel Xeon).", "Our DFT code, r²SCAN+rVV10 single point with band energies (8 atoms, 48 k-points, bands at 8 k-points): 21 s on 4 vCPUs (Intel Xeon).", "Our DFT code, r²SCAN+rVV10+SOC single point with band energies (8 atoms, 3×3×3 k-mesh, bands at 12 k-points): 16 s on 16 vCPUs (Intel Xeon).", "Together these used 36 vCPU-minutes."]}}